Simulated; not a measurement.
{"formula": "BiVO2(SeO3)2", "space_group": "P2_1/c", "property": "relaxed structure and ground state", "method": {"name": "RPBE", "program": "dft", "in_general": "The crystal is relaxed with density functional theory in a plane-wave PAW code, using RPBE, a GGA functional, with spin. DFT starts from a learned potential's guess (PET-MAD or PET-OMat) where that lies near the starting structure, and from the starting structure too where the guess goes far. A few collinear magnetic orders are tried wherever a moment survives, and the relaxation keeps the starting symmetry unless such an order lowers it. All this is at 0 K, for perfectly ordered crystals, without zero-point energy, spin–orbit coupling, a Hubbard U or long-range dispersion forces.", "caveats": ["Spin–orbit coupling, which is left out, may narrow this gap. In our tests on 266 insulators with bismuth, pooled over methods from PBE and r²SCAN to hybrids and G₀W₀, it took 0.45 eV off the gap in the median, and up to 1.7."]}, "structure": {"cell": {"a": 7.527, "b": 9.102, "c": 29.457, "beta": 88.93}, "sites": [["Bi", "4e", 0.0153, 0.0064, 0.3007], ["Bi", "4e", 0.4555, 0.5107, 0.2976], ["V", "4e", 0.1792, 0.1198, 0.5824], ["V", "4e", 0.4469, 0.5988, 0.5774], ["Se", "4e", -0.0493, 0.2279, 0.4254], ["Se", "4e", 0.0086, 0.1195, 0.1891], ["Se", "4e", 0.3902, 0.7612, 0.9178], ["Se", "4e", 0.5198, 0.626, 0.179], ["O", "4e", 0.0681, 0.7245, 0.7806], ["O", "4e", 0.1592, 0.4964, 0.2947], ["O", "4e", 0.068, 0.718, 0.1304], ["O", "4e", 0.1284, 0.5527, 0.053], ["O", "4e", 0.2327, 0.6632, 0.5552], ["O", "4e", 0.3534, 0.6852, 0.3648], ["O", "4e", 0.0921, 0.2459, 0.0552], ["O", "4e", 0.1679, 0.0561, 0.2252], ["O", "4e", 0.4091, 0.5143, 0.2166], ["O", "4e", 0.4813, 0.5835, 0.4456], ["O", "4e", 0.5793, 0.6437, 0.9118], ["O", "4e", 0.2759, 0.04, 0.3302], ["O", "4e", 0.4326, 0.2274, 0.784], ["O", "4e", 0.0842, 0.1105, 0.6352], ["O", "4e", 0.4296, -0.0784, 0.1341], ["O", "4e", 0.6, 0.7182, 0.5665]], "relaxed_in": "RPBE", "starting_structure": "a measured one from the Crystallography Open Database", "before_relaxation": {"space_group": "P2_1/c", "cell": {"a": 6.782, "b": 7.176, "c": 27.047, "beta": 90.3}, "sites": [["Bi", "4e", 0.0743, 0.2338, 0.289], ["Bi", "4e", 0.3823, 0.7316, 0.3182], ["V", "4e", 0.3599, 0.0396, 0.5529], ["V", "4e", 0.387, 0.5223, 0.5569], ["Se", "4e", 0.0298, 0.249, 0.4252], ["Se", "4e", 0.1079, 0.2353, 0.1683], ["Se", "4e", 0.2087, 0.7496, 0.9566], ["Se", "4e", 0.4562, 0.7366, 0.1801], ["O", "4e", 0.0179, 0.5936, 0.8022], ["O", "4e", 0.0274, 0.5639, 0.3044], ["O", "4e", 0.0385, 0.7354, 0.1347], ["O", "4e", 0.0947, 0.5642, 0.0505], ["O", "4e", 0.1004, 0.5615, 0.5552], ["O", "4e", 0.209, 0.747, 0.3954], ["O", "4e", 0.2946, 0.2479, 0.0342], ["O", "4e", 0.3042, 0.2288, 0.2076], ["O", "4e", 0.3075, 0.7336, 0.2304], ["O", "4e", 0.3613, 0.5626, 0.4719], ["O", "4e", 0.3646, 0.5622, 0.9705], ["O", "4e", 0.3732, 0.0655, 0.3074], ["O", "4e", 0.3741, 0.0946, 0.8054], ["O", "4e", 0.3984, 0.0696, 0.612], ["O", "4e", 0.4186, 0.0487, 0.114], ["O", "4e", 0.4385, 0.7485, 0.5601]]}}, "values": {"volume_Å3_per_atom": 21.02, "density_g_per_cm3": 3.59, "formation_energy_eV_per_atom": -1.222, "band_gap_eV": 3.12, "least_direct_gap_eV": 3.12, "magnetic_order": "none"}, "measured": ["The calculation began from the structure of COD 4315916 (Li et al., Inorganic Chemistry, 2010, doi:10.1021/ic100462r)."], "notes_on_the_results": {"notes": ["Relaxed BiVO₂(SeO₃)₂: space group P2_1/c, 96 atoms in the primitive cell, 21.02 Å³ per atom, 3.59 g/cm³", "Neighbours: Bi1 has 5 O (4 at 2.18 to 2.52 and 1 at 2.86 Å) [1 more O at 3.13 Å]. Bi2 has 6 O at 2.21 to 2.93 Å [1 more O at 3.48 Å]. V1 and V2 have 4 O at 1.61 to 1.87 Å [VO₄ tetrahedron, uneven bonds, angles 106 to 114°]. Se1, Se2, Se3 and Se4 have 3 O at 1.66 to 1.81 Å [SeO₃ trigonal pyramid]. O1, O2, O9, O12 and O13 have 1 Se at 1.71 to 1.77 Å and 1 Bi at 2.18 to 2.42 Å (Se–O–Bi 125 to 143°). O3 and O6 have 1 Se at 1.66 Å and 1 Bi at 2.64 to 2.86 Å (Se–O–Bi 136 to 146°). O4, O5, O10 and O11 have 1 Se at 1.78 to 1.81 Å and 1 V at 1.84 to 1.87 Å (Se–O–V 131 to 148°). O7 and O16 have 1 V at 1.61 Å. O8 has 1 Se at 1.72 Å and 2 Bi at 2.52 and 2.93 Å. O14 and O15 have 1 V at 1.68 to 1.70 Å and 1 Bi at 2.28 to 2.35 Å (V–O–Bi 150 to 155°). The shortest Bi–V distance is 3.89 Å.", "The strongest bonds, judged by their lengths, form layers, and the shortest contact between those is O–O at 3.56 Å.", "DFT ends in this structure from the starting structure. From a learned potential's guess it ends with 96 of the 96 atoms over 0.15 Å from their places here, by up to 3.06 Å for Bi, in a cell that is strained by up to 23%. That is 1835 meV higher for all 96 atoms together.", "Formation energy: −1.222 eV per atom, from rhombohedral Bi (space group R-3m), bcc V (space group Im-3m), trigonal Se (space group P3_121) and O₂ molecules.", "Magnetism: no moments survive from a start with parallel spins.", "Band gap (RPBE): 3.12 eV, direct, at the zone-boundary point k = (0.5, 0, 0). The conduction bands are as low at a point near k = (0.33, 0, 0), to within 0.01 eV. Spin–orbit coupling, which is left out, may narrow this gap. In our tests on 266 insulators with bismuth, pooled over methods from PBE and r²SCAN to hybrids and G₀W₀, it took 0.45 eV off the gap in the median, and up to 1.7. Here k is in the reciprocal axes of the conventional cell."]}, "run_times": {"this_calculation": ["The learned potential PET-OMat, first guess at the structure, which DFT may not use (96 atoms): 28 s on 4 vCPUs (Intel Xeon).", "RPBE single point, 2 runs (96 atoms, 12 k-points, spin-polarised): 40 to 51 s each on 16 vCPUs.", "RPBE relaxation, 6 runs (96 atoms): from 59 s (24 k-points, 2 steps) to 4.8 min (9 k-points, 14 steps) on 16 vCPUs, summing to 17 min.", "RPBE relaxation, unconverged (96 atoms, 9 k-points, 41 steps): 4.2 min on 16 vCPUs (AMD EPYC).", "RPBE single point with band energies, 2 runs (96 atoms, 9 k-points): 61 s (bands at 20 k-points) and 71 s (bands at 33 k-points) on 16 vCPUs (AMD EPYC).", "Together these used 6.8 vCPU-hours."]}}